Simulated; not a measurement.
{"formula": "Sn(BF4)2", "space_group": "C2/m", "property": "spin–orbit splittings at the band edges", "method": {"name": "r²SCAN with spin–orbit coupling", "program": "dft", "known_error": "In our tests on 11 semiconductors with no atom heavier than tellurium, r²SCAN's split-off energies were typically 5% under the measured ones (in Carrier and Wei, arXiv:cond-mat/0403409), while its gaps are usually too narrow, and its spin splittings have had only one test against measurement (Sakano et al., arXiv:1205.3005)."}, "notes": ["The bands, and so the gap, were made self-consistent with spin–orbit coupling, with no atom moved.", "The crystal has an inversion, which with time reversal keeps every level twofold, so no band's spins are split.", "Coordinates of k are in the reciprocal axes of the conventional cell.", "The remaining notes are on the crystal's structure and ground state.", "The gap of a halide in r²SCAN+rVV10 is typically 25 to 35% too narrow, by our tests."], "structure": {"cell": {"a": 9.381, "b": 4.92, "c": 6.024, "beta": 113.25}, "sites": [["Sn", "2a", 0, 0, 0], ["B", "4i", 0.2057, 0, 0.6922], ["F", "4i", 0.1634, 0, 0.4424], ["F", "4i", 0.3686, 0, 0.8103], ["F", "8j", 0.1459, 0.2293, 0.7634]], "relaxed_in": "r²SCAN+rVV10", "starting_structure": "a calculated one from the Alexandria database"}, "values": {"r²SCAN_gap_without_the_coupling_eV": 5.37, "r²SCAN_gap_with_the_coupling_eV": 5.3, "valence_top_at": "near k = (0.05, 0.52, −0.49)", "conduction_bottom_at": "zone-boundary point k = (1, 0, 0)", "valence_spin_splitting_meV": 0, "valence_spin_splitting_coefficient_α_eV_Å": 0, "conduction_spin_splitting_meV": 0, "conduction_spin_splitting_coefficient_α_eV_Å": 0}, "ground_state": {"method": "r²SCAN+rVV10", "program": "dft", "energy_above_hull_meV_per_atom": 0, "magnetic_order": "none"}, "notes_on_the_results": {"notes": ["Without the coupling, neither edge is a threefold level that lies clear of the other bands, so no split-off energy is given."]}, "run_times": {"this_property": ["r²SCAN single point, 2 runs (11 atoms): 5 s (72 k-points) and 14 s (360 k-points) on 4 vCPUs (AMD EPYC).", "r²SCAN single point with band energies (11 atoms, 72 k-points, bands at 155 k-points): 7 s on 16 vCPUs (AMD EPYC).", "r²SCAN single point with band energies, 2 runs (11 atoms, 72 k-points): 6 s (bands at 27 k-points) and 7 s (bands at 15 k-points) on 4 vCPUs (AMD EPYC).", "r²SCAN+SOC single point with band energies (11 atoms, 72 k-points, with a search for the band edges over many further k-points): 7 s on 16 vCPUs (AMD EPYC).", "Together these used 5.9 vCPU-minutes."]}}